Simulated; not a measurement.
{"material": "NbB₂ on 3C-SiC(001)", "family": "contacts to silicon carbide", "design": {"semiconductor": "3C-SiC", "face": "(001)", "contact": "NbB2"}, "name": "NbB₂ on 3C-SiC(001)", "semiconductor": "3C-SiC", "semiconductor_face": "(001)", "contact": "NbB2", "contact_structure": "AlB₂ type", "contact_space_group": "P6/mmm", "spin": "none, so any magnetic order is left out", "terminating_element": null, "segregated_element": null, "method": "Periodic cells of alternating semiconductor and contact, each with two interfaces and its own orientation of the contact, which takes the strain. The learned potential PET-MAD chose each cell's endings and arrangement. Our DFT code then relaxed all but the semiconductor's middle in r²SCAN (PAW, 480 eV). A barrier joins r²SCAN's Fermi level to the bulk's HSE06 band edges through the electrostatic potential in that middle, with spin–orbit coupling in the valence edge. It and the interface energy are means of the cell's two interfaces. The interface energy is against the bulk semiconductor and the strained contact, whose strain energy is the learned potential's, at the chemical potentials given, which are in the middle of any range that is left free, and against the pure element for any added atoms. That with no reservoir has each cell at the potentials that favour it least, of those that the two crystals allow. A relaxation has settled once its forces are under 0.12 eV/Å and the next step promises under 0.03 eV, or once they are under 0.35 eV/Å and two steps have gained under 0.03 eV.", "check_against_measurements": {"summary": "This method failed its comparison with measurements on such contacts. Against 8 published barriers of cleanly laid or reacted contacts on bare 6H-SiC, it was 0.39 eV off (root mean square), and 0.18 eV too high on average. Seven more, on oxygen-covered 3C-SiC, were 0.71 eV too low. Over all 15, the difference between two contacts was 0.51 eV off, which is worse than the 0.41 eV of predicting none, and had the right sign in only 12 of 23 pairs that differ by 0.2 eV or more. Most compounds, and interface energies, are unchecked. The calculated gaps are 0.11 to 0.14 eV under the measured ones in Hara's thesis (Kyoto University). So these values are this method's, and aren't known to be a real contact's.", "properties": {}}, "notes": ["with one cell, the barrier is that of the arrangement found, and another search could give a different one", "every interface is clean and at 0 K; the search lets the outer 3 to 4 Å of each crystal mix, which for a reactive metal can take up most or all of the contact, as that may be only 11 Å thick", "the search is short and can miss the lowest arrangement, and the barriers have no image lowering or band bending", "the k-mesh is shifted to leave out the zone's centre, so states at a band's very edge aren't sampled; a negative barrier means that the Fermi level lies in the band, and its size is rough", "VASP supplied the band edges' small steps from the k-mesh to the true extrema, and the spin–orbit shift"], "electron_barrier_eV": 0.49, "hole_barrier_eV": 1.73, "hse06_band_gap_eV": 2.22, "interface_energy_J_per_m2": 2.59, "interface_energy_with_no_reservoir_J_per_m2": 2.59, "values_are": "means over the cells", "cells_without_a_result": 0, "barrier_standard_error_eV": 0.27, "barrier_standard_error_is": "from the 0.27 eV by which such a contact's cells usually scatter", "chemical_potentials_against_the_elements_eV": {"Si": -0.36, "C": -0.36, "Nb": -1.13, "B": -0.57}, "cells": [{"contact_face": "(10-11)", "contact_strains_percent": [1.9, -6.4], "area_angstrom2": 37.9, "formula": "C40B36Nb18Si40", "electron_barrier_eV": 0.49, "hole_barrier_eV": 1.73, "interface_energy_J_per_m2": 2.59, "k_mesh": [4, 4, 1], "largest_force_eV_per_angstrom": 0.076, "relaxation_settled": true, "thickest_mixed_layer_angstrom": 0.0, "contact_atoms": 54, "contact_atoms_over_3.6_angstrom_from_the_semiconductors": 34, "structure_from_the_learned_potential": {"lattice_angstrom": [[6.157, 0.0, 0.0], [0.0, 6.157, 0.0], [-2.59, 2.51, 35.386]], "species": ["B", "B", "B", "Nb", "Nb", "Nb", "B", "B", "B", "B", "B", "B", "Nb", "Nb", "Nb", "B", "B", "B", "C", "C", "Si", "Si", "Si", "Si", "C", "C", "C", "C", "Si", "Si", "Si", "Si", "C", "C", "C", "C", "Si", "Si", "Si", "Si", "C", "C", "C", "C", "Si", "Si", "Si", "Si", "C", "C", "C", "C", "Si", "Si", "Si", "Si", "C", "C", "C", "C", "Si", "Si", "Si", "Si", "C", "C", "C", "C", "Si", "Si", "Si", "Si", "C", "C", "C", "C", "Si", "Si", "Si", "Si", "C", "C", "C", "C", "Si", "Si", "Si", "Si", "C", "C", "C", "C", "Si", "Si", "Si", "Si", "C", "C", "B", "B", "B", "Nb", "Nb", "Nb", "B", "B", "B", "B", "B", "B", "Nb", "Nb", "Nb", "B", "B", "B", "B", "B", "B", "Nb", "Nb", "Nb", "B", "B", "B", "B", "B", "B", "Nb", "Nb", "Nb", "B", "B", "B"], "cartesian_positions_angstrom": [[3.966, 5.246, -15.41], [1.927, 1.142, -15.408], [6.008, 3.211, -15.407], [5.713, 0.835, -15.094], [3.635, 2.866, -15.026], [1.584, 4.925, -15.024], [1.273, 2.568, -14.696], [3.345, 0.483, -14.69], [5.371, 4.639, -14.684], [4.135, 1.258, -13.354], [2.034, 3.342, -13.248], [6.146, 5.37, -13.238], [1.719, 0.966, -13.015], [5.826, 3.03, -13.004], [3.763, 5.019, -12.861], [5.509, 0.626, -12.566], [3.402, 2.607, -12.487], [1.34, 4.692, -12.436], [6.142, 1.499, -11.404], [3.05, 1.622, -11.294], [1.808, 4.673, -10.426], [4.35, 4.602, -10.343], [4.614, 1.501, -10.316], [1.498, 1.564, -10.291], [1.526, 3.136, -9.293], [1.555, 6.16, -9.266], [4.607, 3.069, -9.26], [4.631, 6.129, -9.236], [6.149, 3.113, -8.189], [0.011, 6.133, -8.178], [3.066, 3.085, -8.168], [3.083, 6.153, -8.154], [0.008, 1.547, -7.108], [3.074, 1.544, -7.078], [3.075, 4.615, -7.07], [0.002, 4.619, -7.071], [4.625, 1.544, -6.0], [1.535, 1.541, -5.993], [4.618, 4.619, -5.985], [1.538, 4.616, -5.981], [1.538, 0.001, -4.9], [1.538, 3.076, -4.898], [4.618, 0.004, -4.904], [4.619, 3.078, -4.902], [3.079, 3.079, -3.81], [3.079, 0.0, -3.81], [6.157, 3.079, -3.81], [6.157, 0.0, -3.81], [3.079, 4.618, -2.721], [3.079, 1.539, -2.721], [6.157, 4.618, -2.721], [6.157, 1.539, -2.721], [4.618, 1.539, -1.633], [4.618, 4.618, -1.633], [1.539, 1.539, -1.633], [1.539, 4.618, -1.633], [4.618, 3.079, -0.544], [4.618, 0.0, -0.544], [1.539, 3.079, -0.544], [1.539, 0.0, -0.544], [0.0, 0.0, 0.544], [0.0, 3.079, 0.544], [3.079, 0.0, 0.544], [3.079, 3.079, 0.544], [0.0, 1.539, 1.633], [0.0, 4.618, 1.633], [3.079, 1.539, 1.633], [3.079, 4.618, 1.633], [1.539, 4.618, 2.721], [1.539, 1.539, 2.721], [4.618, 4.618, 2.721], [4.618, 1.539, 2.721], [1.539, 0.0, 3.81], [1.539, 3.079, 3.81], [4.618, 0.0, 3.81], [4.618, 3.079, 3.81], [3.081, 3.078, 4.892], [3.08, -0.001, 4.894], [6.156, 3.081, 4.903], [6.155, -0.008, 4.909], [3.079, 4.614, 5.979], [3.085, 1.541, 5.981], [6.157, 1.542, 5.99], [6.154, 4.607, 6.017], [1.549, 1.531, 7.066], [4.616, 1.549, 7.079], [1.567, 4.601, 7.087], [4.587, 4.623, 7.094], [1.571, 6.139, 8.146], [4.632, 0.004, 8.166], [1.544, 3.058, 8.179], [4.565, 3.092, 8.198], [6.138, 3.116, 9.199], [0.041, 0.0, 9.225], [3.098, 0.264, 9.248], [3.035, 2.799, 9.336], [6.059, 1.564, 10.197], [0.055, 4.629, 10.314], [3.024, 3.268, 11.348], [5.105, 1.208, 11.4], [0.939, 5.26, 11.468], [2.708, 0.844, 11.783], [4.693, 4.938, 11.916], [0.596, 2.89, 11.919], [2.351, 4.621, 12.148], [4.374, 2.577, 12.162], [0.309, 0.48, 12.254], [3.08, 5.394, 13.598], [1.079, 1.264, 13.601], [5.152, 3.335, 13.608], [2.797, 3.028, 13.932], [4.859, 0.976, 13.934], [0.73, 5.055, 14.001], [4.509, 4.758, 14.319], [0.421, 2.683, 14.319], [2.475, 0.644, 14.321], [1.172, 3.44, 15.734], [3.228, 1.396, 15.72], [5.27, 5.505, 15.73], [4.957, 3.131, 16.078], [0.85, 1.07, 16.087], [2.9, 5.179, 16.087], [2.58, 2.798, 16.438], [4.63, 0.751, 16.441], [0.52, 4.85, 16.451], [3.328, 3.55, 17.846], [5.378, 1.494, 17.856], [1.267, 5.6, 17.859], [0.952, 3.223, 18.207], [3.0, 1.175, 18.208], [5.047, 5.276, 18.215], [4.738, 2.899, 18.562], [0.623, 0.846, 18.576], [2.672, 4.959, 18.566]]}, "structure_relaxed_in_r2scan": {"lattice_angstrom": [[6.157, 0.0, 0.0], [0.0, 6.157, 0.0], [-2.501, 2.645, 35.33]], "species": ["B", "B", "B", "Nb", "Nb", "Nb", "B", "B", "B", "B", "B", "B", "Nb", "Nb", "Nb", "B", "B", "B", "C", "C", "Si", "Si", "Si", "Si", "C", "C", "C", "C", "Si", "Si", "Si", "Si", "C", "C", "C", "C", "Si", "Si", "Si", "Si", "C", "C", "C", "C", "Si", "Si", "Si", "Si", "C", "C", "C", "C", "Si", "Si", "Si", "Si", "C", "C", "C", "C", "Si", "Si", "Si", "Si", "C", "C", "C", "C", "Si", "Si", "Si", "Si", "C", "C", "C", "C", "Si", "Si", "Si", "Si", "C", "C", "C", "C", "Si", "Si", "Si", "Si", "C", "C", "C", "C", "Si", "Si", "Si", "Si", "C", "C", "B", "B", "B", "Nb", "Nb", "Nb", "B", "B", "B", "B", "B", "B", "Nb", "Nb", "Nb", "B", "B", "B", "B", "B", "B", "Nb", "Nb", "Nb", "B", "B", "B", "B", "B", "B", "Nb", "Nb", "Nb", "B", "B", "B"], "cartesian_positions_angstrom": [[3.926, 5.269, -15.383], [1.884, 1.166, -15.384], [5.963, 3.226, -15.383], [5.678, 0.861, -15.102], [3.617, 2.907, -15.001], [1.558, 4.952, -15.019], [1.244, 2.597, -14.692], [3.307, 0.513, -14.664], [5.343, 4.669, -14.686], [4.126, 1.296, -13.341], [2.016, 3.367, -13.226], [6.116, 5.396, -13.242], [1.688, 1.013, -13.013], [5.812, 3.074, -12.978], [3.736, 5.046, -12.841], [5.508, 0.66, -12.593], [3.392, 2.647, -12.493], [1.323, 4.727, -12.451], [6.133, 1.518, -11.413], [3.065, 1.572, -11.34], [1.818, 4.669, -10.426], [4.368, 4.598, -10.338], [4.61, 1.497, -10.323], [1.512, 1.55, -10.314], [1.535, 3.119, -9.308], [1.557, 6.158, -9.272], [4.601, 3.062, -9.263], [4.632, 6.133, -9.237], [6.152, 3.104, -8.203], [0.013, 6.14, -8.182], [3.068, 3.075, -8.174], [3.087, 6.156, -8.158], [0.012, 1.548, -7.105], [3.075, 1.541, -7.076], [3.073, 4.612, -7.08], [0.004, 4.616, -7.084], [4.625, 1.543, -6.0], [1.538, 1.541, -5.992], [4.62, 4.618, -5.994], [1.537, 4.615, -5.988], [1.537, 0.0, -4.9], [1.538, 3.078, -4.898], [4.619, 0.002, -4.905], [4.62, 3.08, -4.903], [3.079, 3.079, -3.81], [3.079, 0.0, -3.81], [6.157, 3.079, -3.81], [6.157, 0.0, -3.81], [3.079, 4.618, -2.721], [3.079, 1.539, -2.721], [6.157, 4.618, -2.721], [6.157, 1.539, -2.721], [4.618, 1.539, -1.633], [4.618, 4.618, -1.633], [1.539, 1.539, -1.633], [1.539, 4.618, -1.633], [4.618, 3.079, -0.544], [4.618, 0.0, -0.544], [1.539, 3.079, -0.544], [1.539, 0.0, -0.544], [0.0, 0.0, 0.544], [0.0, 3.079, 0.544], [3.079, 0.0, 0.544], [3.079, 3.079, 0.544], [0.0, 1.539, 1.633], [0.0, 4.618, 1.633], [3.079, 1.539, 1.633], [3.079, 4.618, 1.633], [1.539, 4.618, 2.721], [1.539, 1.539, 2.721], [4.618, 4.618, 2.721], [4.618, 1.539, 2.721], [1.539, 0.0, 3.81], [1.539, 3.079, 3.81], [4.618, 0.0, 3.81], [4.618, 3.079, 3.81], [3.081, 3.081, 4.897], [3.08, -0.001, 4.901], [6.155, 3.08, 4.903], [6.154, -0.006, 4.907], [3.08, 4.615, 5.989], [3.084, 1.545, 5.985], [6.159, 1.542, 5.987], [6.151, 4.609, 6.015], [1.544, 1.529, 7.068], [4.62, 1.551, 7.08], [1.559, 4.604, 7.092], [4.591, 4.623, 7.109], [1.563, 6.142, 8.148], [4.635, 0.018, 8.168], [1.537, 3.059, 8.182], [4.58, 3.083, 8.215], [6.147, 3.105, 9.223], [0.04, 0.009, 9.228], [3.1, 0.248, 9.252], [3.03, 2.803, 9.333], [6.116, 1.548, 10.254], [0.016, 4.645, 10.316], [2.958, 3.299, 11.352], [5.032, 1.23, 11.402], [0.87, 5.268, 11.493], [2.632, 0.884, 11.761], [4.614, 4.965, 11.877], [0.508, 2.936, 11.918], [2.284, 4.655, 12.152], [4.317, 2.612, 12.131], [0.23, 0.499, 12.24], [3.023, 5.438, 13.587], [1.015, 1.318, 13.571], [5.091, 3.386, 13.593], [2.734, 3.06, 13.919], [4.784, 1.016, 13.904], [0.679, 5.108, 14.006], [4.468, 4.823, 14.282], [0.364, 2.744, 14.294], [2.418, 0.698, 14.288], [1.132, 3.514, 15.726], [3.191, 1.469, 15.701], [5.241, 5.583, 15.709], [4.916, 3.205, 16.059], [0.825, 1.153, 16.076], [2.884, 5.264, 16.069], [2.567, 2.901, 16.393], [4.618, 0.85, 16.401], [0.513, 4.955, 16.408], [3.334, 3.671, 17.821], [5.385, 1.61, 17.836], [1.272, 5.717, 17.843], [0.977, 3.361, 18.162], [3.027, 1.311, 18.161], [5.07, 5.399, 18.174], [4.768, 3.041, 18.514], [0.659, 0.992, 18.526], [2.699, 5.1, 18.519]]}}], "run_times": ["structure search with the learned potential PET-MAD (134 atoms): 507 s on 16 vCPUs (Intel Xeon).", "r²SCAN relaxation in our DFT code (134 atoms): 198 s on 16 vCPUs (Intel Xeon).", "r²SCAN single point in our DFT code (134 atoms): 223 s on 16 vCPUs (AMD EPYC)."]}